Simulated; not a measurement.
{"material": "amorphous Ge₈In₅Se₈₇", "nominal_atomic_percent": {"Ge": 8.0, "In": 5.0, "Se": 87.0}, "how_its_cells_were_made": "A learned potential (a NEP) cooled 6 melts of about 100 atoms (starting temperature 1200 K) at 0.7 K/ps, under 0.3 GPa, and another, PET-MAD, annealed them. VASP, in r²SCAN+rVV10 without spin, then relaxed each glass's atoms and volume at 0 K. The melts were cooled under a load, which was chosen to bring six trial glasses near their measured densities. So fast a quench leaves more disorder than a real glass has, and the composition may really crystallise or unmix.", "cells": 6, "density": {"method": "The volume that VASP's r²SCAN+rVV10 gave after the learned potential's quench.", "known_error": "It was about 4% under the measured density in 32 chalcogenide glasses and films.", "g_per_cm3": 4.35}, "thermal_conductivity": {"method": "Calculated by the harmonic theory of Allen and Feldman, in r²SCAN+rVV10 without spin, by our plane-wave PAW DFT code. That relaxed each cell's atoms again at its volume, to 0.003 eV/Å, and found its force constants by perturbation theory, at 300 eV and Γ. They were interpolated to 4×4×4 wavevectors, with the long-ranged forces of the Born charges. Those forces are left out in cells 2, 4 and 6, where the filled and empty levels at that k-point, which may be a defect's, lie within 0.5 eV, and the levels there are smeared by 0.05 eV. A mode's diffusivity sums its couplings to the others by the heat flux, and we gave that sum's delta function a Gaussian's standard deviation of 0.34 to 0.37 meV, which is four spacings of the lower half of the modes. The modes have Bose–Einstein statistics, and the structure is frozen at every temperature. Anharmonicity, the long free paths of sound waves, any electrons' heat and a film's interfaces are left out.", "known_error": "It usually reads low, and it failed its check on changes. For about 35 chalcogenide glasses and films at room temperature, it gave a median of about 0.75 of the measured value, and 0.6 to 1.15 for eight in ten. Most bulk selenides read about 0.7, as did Ge₂Sb₂Te₅, the best-measured film, while one laboratory's films and two Te-rich glasses mostly read high. It followed the changes among bulk Ge–Ga–Se glasses, but among like tellurides it did worse than assuming none. Other temperatures are unchecked, and many such glasses soften or crystallise below 600 K.", "numerical_tests": "In tests on about ten chalcogenide cells, another k-point moved the value at 300 K by up to 4%, and the recommended 500 eV by about 1% at most. Leaving out the Born charges' forces lowered it by 2 to 6%. VASP's force constants, with our own sum, gave 7% more in one cell. Twice the atoms moved GeSe₂'s by −1 ± 3%.", "at_300_k_w_per_m_k": 0.135, "its_standard_error_over_the_cells": 0.003, "by_cell_at_300_k_w_per_m_k": {"1": 0.134, "2": 0.126, "3": 0.13, "4": 0.137, "5": 0.148, "6": 0.134}, "thermal_diffusivity_at_300_k_mm2_per_s": 0.105, "by_temperature_w_per_m_k": {"100 K": 0.125, "150 K": 0.131, "200 K": 0.133, "250 K": 0.134, "300 K": 0.135, "400 K": 0.136, "500 K": 0.136, "600 K": 0.136}}, "minimum_thermal_conductivity": {"method": "Cahill and Pohl's formula, for comparison, with the speeds of sound from Voigt's averages of VASP's r²SCAN+rVV10 elastic constants. For those a learned potential proposed how the ions follow a strain.", "known_error": "It reads high. For about 35 chalcogenides, the value at 300 K was a median 1.3 times the measured one, and 1.1 to 2.1 for eight in ten. Such cells' Young's moduli average about 14% under the measured ones, so the speeds are probably a little low.", "longitudinal_and_transverse_speeds_km_per_s": [2.1, 1.13], "at_300_k_w_per_m_k": 0.25, "at_high_temperature_w_per_m_k": 0.25}, "thermodynamics": {"method": "Our harmonic sums over the same r²SCAN+rVV10 modes of our DFT code, at constant volume.", "known_error": "They weren't checked against measurements. They leave out anharmonicity, expansion, the glass transition and the configurational entropy.", "heat_capacity_j_per_g_k": {"100 K": 0.223, "150 K": 0.261, "200 K": 0.28, "250 K": 0.29, "300 K": 0.296, "400 K": 0.302, "500 K": 0.305, "600 K": 0.307}, "vibrational_entropy_at_300_k_j_per_k_and_mole_of_atoms": 43.5, "zero_point_energy_mev_per_atom": 25.1}, "vibrations": {"method": "Our sums over the same harmonic r²SCAN+rVV10 modes and Allen–Feldman diffusivities of our DFT code, with the cells pooled. A participation ratio is 1 where all atoms share a mode's energy equally.", "known_error": "They weren't checked against measurements. In four cells of various glasses, VASP's wavenumbers agreed within about 5 cm⁻¹ (root mean square). So small a cell describes the lowest band poorly, and overstates a localised mode's participation ratio.", "columns": ["per cent of the modes", "their mean diffusivity in mm²/s", "per cent of the conductivity at 300 K", "their mean participation ratio at Γ", "per cent of the infrared intensity at Γ, by the Born charges of cells 1, 3 and 5"], "by_wavenumber_per_cm": {"0 to 20": [3.5, 0.397, 14.0, 0.41, 0.3], "20 to 40": [10.7, 0.247, 26.5, 0.48, 1.4], "40 to 60": [12.2, 0.184, 22.3, 0.48, 2.4], "60 to 80": [10.8, 0.136, 14.5, 0.44, 4.4], "80 to 100": [9.7, 0.106, 10.1, 0.41, 4.8], "100 to 120": [8.3, 0.072, 5.8, 0.34, 5.7], "120 to 140": [6.1, 0.039, 2.3, 0.23, 4.1], "140 to 160": [1.5, 0.01, 0.1, 0.08, 2.1], "160 to 180": [2.4, 0.01, 0.2, 0.07, 5.8], "180 to 200": [3.9, 0.012, 0.4, 0.1, 6.4], "200 to 220": [4.4, 0.012, 0.5, 0.1, 11.5], "220 to 240": [5.7, 0.013, 0.7, 0.11, 7.8], "240 to 260": [7.4, 0.017, 1.1, 0.12, 15.9], "260 to 280": [8.6, 0.014, 1.0, 0.11, 12.6], "280 to 300": [3.4, 0.007, 0.2, 0.06, 9.6], "300 to 320": [1.3, 0.007, 0.1, 0.05, 4.7], "320 to 340": [0.1, 0.0, 0.0, 0.03, 0.5]}}, "dielectric_response": {"method": "Perturbation theory in r²SCAN+rVV10 by our DFT code, on one shifted k-point, with the ions' part from the harmonic modes at Γ. One soft mode can dominate that part in a cell, so these are medians over cells 1, 3 and 5.", "known_error": "These weren't checked against measurements, and defect levels in a quenched cell's gap can inflate them. In 99 chalcogenide cells the electronic constant was a median 6% above that of a method in VASP, and the static one 9%. In cells 3 and 5, the program warned that the k-points may be too few for this response.", "electronic_dielectric_constant": 7.84, "static_dielectric_constant": 11.5, "mean_born_charges_e": {"Ge": 2.48, "In": 2.8, "Se": -0.36}}, "run_times": ["r²SCAN+rVV10 relaxation, perturbation theory with a field and Allen–Feldman sums in our DFT code, 3 runs (97 atoms): 752 to 1,064 s each on 16 vCPUs (AMD EPYC).", "r²SCAN+rVV10 relaxation, perturbation theory and Allen–Feldman sums in our DFT code, 3 runs (102 to 103 atoms): 1,133 to 3,295 s each on 16 vCPUs (AMD EPYC)."]}